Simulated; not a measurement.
{"material": "amorphous Hf₄₈Zr₃₁Al₂₁ oxynitride with 7% N", "nominal_atomic_percent": {"Al": 7.42, "Hf": 16.96, "N": 4.53, "O": 60.15, "Zr": 10.95}, "how_its_cells_were_made": "The learned potential PET-MAD-S 1.6 cooled 6 melts of about 100 atoms (starting temperature 4200 to 4400 K) at 91 to 98 K/ps, with its pressure corrected to DFT's, to 45% of their starting temperature, and then to 300 K in a few ps. VASP, in r²SCAN+rVV10 without spin, then relaxed each glass's atoms and volume at 0 K. Springs kept the hot anions from pairing. So fast a quench leaves more disorder than a real glass has, and the composition may really crystallise or unmix.", "cells": 6, "density": {"method": "The volume that VASP's r²SCAN+rVV10 gave after the learned potential's quench.", "known_error": "It was 4% from the measured density (root mean square) in 45 oxide glasses and dense films.", "g_per_cm3": 7.24}, "thermal_conductivity": {"method": "Calculated by the harmonic theory of Allen and Feldman, in r²SCAN+rVV10 without spin, by our plane-wave PAW DFT code. That relaxed each cell's atoms again at its volume, to 0.003 eV/Å, and found its force constants by perturbation theory, at 500 eV and Γ. They were interpolated to 4×4×4 wavevectors, with the long-ranged forces of the Born charges. A mode's diffusivity sums its couplings to the others by the heat flux, and we gave that sum's delta function a Gaussian's standard deviation of 1.2 meV, which is four spacings of the lower half of the modes. The modes have Bose–Einstein statistics, and the structure is frozen at every temperature. Anharmonicity, the long free paths of sound waves, any electrons' heat and a film's interfaces are left out.", "known_error": "It usually reads low, and it failed its check on films. For about 55 bulk oxide glasses at room temperature, it gave a median 0.8 of the measured value, and 0.65 to 1.1 for eight in ten. About a quarter of those were measured as diffusivities, which we multiplied by our own heat capacities. For 19 oxide and nitride films the median was 0.8 too, but that range was 0.5 to 1.6, and it predicted the changes between one laboratory's films no better than assuming none. In–Zn and In–Ga–Zn oxides read 0.45 to 0.75, and no oxide of Hf or Zr could be checked. Other temperatures are nearly unchecked, and the cold values can be much lower still, as Si₃N₄'s was at 100 K.", "numerical_tests": "In tests on three to fourteen oxide cells each, other k-points, a higher cutoff or HSE06 moved the value at 300 K by under 2%. Twice the atoms moved Al₂O₃'s by 2%, and SiO₂'s by −1 ± 8%. VASP's force constants, with our own sum, agreed within 3% in two cells.", "cautions": ["Some of these results are doubtful; see the notes after them."], "at_300_k_w_per_m_k": 0.889, "its_standard_error_over_the_cells": 0.01, "by_cell_at_300_k_w_per_m_k": {"1": 0.938, "2": 0.903, "3": 0.881, "4": 0.885, "5": 0.856, "6": 0.867}, "thermal_diffusivity_at_300_k_mm2_per_s": 0.35, "by_temperature_w_per_m_k": {"100 K": 0.407, "150 K": 0.583, "200 K": 0.718, "250 K": 0.817, "300 K": 0.889, "400 K": 0.979, "500 K": 1.03, "600 K": 1.06}, "notes_on_the_results": {"cautions": ["In cell 5, some interpolated modes away from Γ are imaginary, and are left out."]}}, "minimum_thermal_conductivity": {"method": "Cahill and Pohl's formula, for comparison, with the speeds of sound from Voigt's averages of VASP's r²SCAN+rVV10 elastic constants. For those a learned potential proposed how the ions follow a strain.", "known_error": "For about 75 oxides and nitrides, the value at 300 K was a median 1.0 times the measured one, and 0.7 to 1.6 for eight in ten. Such cells' Young's moduli average about a fifth under the measured ones, so the speeds are probably a tenth low.", "longitudinal_and_transverse_speeds_km_per_s": [5.28, 2.68], "at_300_k_w_per_m_k": 0.99, "at_high_temperature_w_per_m_k": 1.1}, "thermodynamics": {"method": "Our harmonic sums over the same r²SCAN+rVV10 modes of our DFT code, at constant volume.", "known_error": "They weren't checked against measurements. They leave out anharmonicity, expansion, the glass transition and the configurational entropy.", "heat_capacity_j_per_g_k": {"100 K": 0.135, "150 K": 0.209, "200 K": 0.27, "250 K": 0.316, "300 K": 0.35, "400 K": 0.394, "500 K": 0.42, "600 K": 0.435}, "vibrational_entropy_at_300_k_j_per_k_and_mole_of_atoms": 18.5, "zero_point_energy_mev_per_atom": 72.1}, "vibrations": {"method": "Our sums over the same harmonic r²SCAN+rVV10 modes and Allen–Feldman diffusivities of our DFT code, with the cells pooled. A participation ratio is 1 where all atoms share a mode's energy equally.", "known_error": "They weren't checked against measurements. In four cells of various glasses, VASP's wavenumbers agreed within about 5 cm⁻¹ (root mean square). So small a cell describes the lowest band poorly, and overstates a localised mode's participation ratio.", "columns": ["per cent of the modes", "their mean diffusivity in mm²/s", "per cent of the conductivity at 300 K", "their mean participation ratio at Γ", "per cent of the infrared intensity at Γ, by the Born charges of every cell"], "by_wavenumber_per_cm": {"0 to 50": [1.4, 1.009, 5.3, 0.15, 0.1], "50 to 100": [6.2, 0.519, 12.3, 0.2, 0.6], "100 to 150": [8.8, 0.403, 13.4, 0.24, 1.4], "150 to 200": [8.1, 0.361, 10.7, 0.31, 3.4], "200 to 250": [7.9, 0.322, 8.9, 0.37, 5.9], "250 to 300": [7.6, 0.306, 7.9, 0.39, 9.1], "300 to 350": [7.2, 0.314, 7.2, 0.39, 12.7], "350 to 400": [7.4, 0.32, 7.1, 0.39, 13.5], "400 to 450": [7.1, 0.325, 6.4, 0.37, 10.3], "450 to 500": [7.1, 0.32, 5.8, 0.36, 9.6], "500 to 550": [6.7, 0.289, 4.5, 0.33, 9.7], "550 to 600": [5.6, 0.267, 3.2, 0.3, 8.7], "600 to 650": [4.5, 0.259, 2.2, 0.28, 4.4], "650 to 700": [4.0, 0.276, 1.9, 0.27, 3.1], "700 to 750": [3.8, 0.27, 1.6, 0.24, 2.5], "750 to 800": [3.5, 0.233, 1.1, 0.2, 2.6], "800 to 850": [2.1, 0.152, 0.4, 0.11, 1.4], "850 to 900": [0.8, 0.122, 0.1, 0.06, 0.8], "900 to 950": [0.2, 0.028, 0.0, 0.03, 0.3]}}, "dielectric_response": {"method": "Perturbation theory in r²SCAN+rVV10 by our DFT code, on a shifted 2×2×2 mesh, with the ions' part from the harmonic modes at Γ. One soft mode can dominate that part in a cell, so these are medians over every cell.", "known_error": "These weren't themselves checked against measurements. In 356 oxide cells both constants were a median 2% above those of a method in VASP, whose static constant erred by about 25% against measured oxides. That one was 1.6 to 1.8 times too high for five of nine films with much La or Zr, and only 0.4 to 0.6 of the four highest measured constants, those of Nb₂O₅, SrTa₂O₆, LaLuO₃ and a bismuth borate.", "electronic_dielectric_constant": 4.45, "static_dielectric_constant": 20.0, "mean_born_charges_e": {"Al": 3.02, "Hf": 4.88, "N": -3.0, "O": -2.44, "Zr": 5.06}}, "run_times": ["r²SCAN+rVV10 relaxation, perturbation theory with a field and Allen–Feldman sums in our DFT code, 6 runs (99 to 102 atoms): 669 to 1,196 s each on 16 vCPUs (AMD EPYC)."]}